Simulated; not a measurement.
{"formula": "TbCoGa5", "space_group": "P4/mmm", "property": "optical response and colour of a metal", "method": {"name": "r²SCAN", "program": "our DFT code", "known_error": "In our tests on 21 metals, its reflectance near 633 nm missed the measured one by 4 percentage points in the median, but by 19 to 28 in copper, TiN and AuAl₂, and in an earlier test by 38 in VN."}, "notes": ["The spectrum is that of independent particles, without local fields or spin–orbit coupling. The free electrons' damping isn't calculated, but taken as 0.1 eV. The transitions between bands are smeared by 0.1 eV, and their lifetimes, which would smooth peaks and dips, are left out.", "A reflectance is a flat surface's at normal incidence, and the colour is that of its mirror reflection in daylight. They and ε are means over polarisations. The film is free-standing and has that mean ε, and the sunlight is AM1.5G. The sphere is far smaller than the wavelength, and a value for a range is a mean over photon energy. The dip is the lowest clear local minimum from 390 to 750 nm, and its place is only rough.", "The 4f electrons of Tb are held in the core, so every transition from or to them is missing.", "The lowest plasmon is taken as the first energy at which ε₁ rises through zero with an ε₂ under 2, or under 5 if that zero is sharp. The strongest peak of energy loss can lie far higher. Over 8 eV ε₁ often grazes zero, so the plasmon can be many eV wide, and another zero could have counted. Its energy hasn't been tested against measurement.", "The remaining notes are on the crystal's structure and ground state.", "Tb is calculated as trivalent, with its 4f electrons held in the core, so their moment and levels are left out. Its PAW file is pslibrary's, regenerated with an added f projector that was set by agreement with VASP."], "structure": {"cell": {"a": 4.186, "c": 6.764}, "sites": [["Tb", "1a", 0, 0, 0], ["Co", "1b", 0, 0, 0.5], ["Ga", "1c", 0.5, 0.5, 0], ["Ga", "4i", 0, 0.5, 0.3124]], "relaxed_in": "r²SCAN", "starting_structure": "a calculated one from the Materials Project"}, "values": {"unscreened_plasma_energy_of_free_electrons_eV": 4.8, "least_unscreened_plasma_energy_over_polarisations_eV": 3.62, "polarisation_of_plasmon_and_onset": "across c", "lowest_plasmon_eV": 14.93, "interband_onset_eV": null, "reflectance_percent": {"450 nm": 61, "550 nm": 53, "633 nm": 51, "650 nm": 52}, "permittivity_at_633_nm": {"ε1": 8.2, "ε2": 23}, "dip_in_reflectance": {"wavelength_nm": 620, "reflectance_percent": 51}, "interband_ε2": {"0.5 eV": 34, "0.75 eV": 32, "1 eV": 28, "1.25 eV": 25, "1.5 eV": 23, "2 eV": 24, "3 eV": 23, "5 eV": 8.0}, "colour_CIELAB": {"L*": 78, "a*": 0, "b*": -7, "C*": 7}, "sunlight_absorbed_by_an_opaque_piece_percent": 42, "daylight_through_a_10_nm_film_percent": 16, "width_of_hyperbolic_range_eV": 0.0, "absorption_of_a_small_sphere_in_water_um2_per_um3": {"400 to 700 nm": 9.3, "700 to 1350 nm": 5.2}, "mean_interband_ε2_from_800_to_2500_nm": 28}, "ground_state": {"method": "r²SCAN", "program": "our DFT code", "energy_above_hull_meV_per_atom": 0, "magnetic_order_without_4f_moments": "none"}, "notes_on_the_results": {"notes": ["The free electrons' plasma energy is 4.80 eV (5.3 across c and 3.6 along c). The plasmon is given for light polarised across c, where the crystal conducts best. That polarisation's ε₁ first rises through zero at 1.44 eV, but with an ε₂ of 21 that is too damped to count as a plasmon. The lowest zero that is sharp, or has little loss, is the plasmon at 14.93 eV.", "Up to 8 eV, the mean ε₂ of the transitions between bands has a local peak of 32 at 2.5 eV. For light polarised across c, the ε₂ of the transitions between bands is already over 1 at 0.3 eV, the lowest energy that is looked at, so no onset is given. A clear window, in which it stays under 1 just above the plasmon, is looked for only where the plasmon lies under 5 eV.", "At 633 nm, by axis, ε is 5.0 + 18i across c and 15 + 35i along c. Depending on the polarisation, it reflects 48% across c and 58% along c, a contrast of 10 points.", "The absorption of a small sphere of it in water has no strong, clear peak between 0.5 and 5 eV, but rises to 66 μm² per μm³ by 5 eV. The sphere's plasmon needs ε₁ near −3.5 and a small ε₂.", "From 0.63 eV to 1.43 eV, ε₁ is negative for one polarisation and positive for another, and that is the widest of several such stretches. But to count as hyperbolic it has to be larger in size than ε₂ in both, and no such range is 0.05 eV wide. Within that stretch it comes nearest at 1.01 eV, where ε is −11 + 29i across c and 13 + 33i along c."]}, "run_times": {"this_property": ["Our DFT code, r²SCAN single point with independent-particle optics (7 atoms, 512 k-points, 46 empty bands): 3.8 min on 4 vCPUs (AMD EPYC)."]}}